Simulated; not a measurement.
{"formula": "Cu2BeBr4", "space_group": "I-42m", "property": "effective masses", "method": {"name": "r²SCAN without spin–orbit coupling or phonons, as the bare bands' conductivity masses, averaged over each edge's carriers at 300 K", "program": "The DFT code and BoltzTraP2 26.3.1", "known_error": "In our tests against HSE06 with spin–orbit coupling, r²SCAN's mean masses were 8% off for the electrons of 12 semiconductors and 13% off for the holes of nine, which were mostly too light."}, "notes": ["A carrier's mass is the harmonic mean over directions.", "The distance to the next band is the least at one k-point, among the states within 0.1 eV of the edge.", "Spin–orbit coupling splits a degenerate valence top, and can make the holes' density-of-states mass lighter.", "The remaining notes are on the crystal's structure and ground state.", "r²SCAN binds monovalent Cu in halides too weakly against divalent Cu and the metal, by 0.3 to 0.5 eV for each Cu atom in our tests against measurement. So it makes the real CuCl, CuBr and CuI unstable, and halides with less Cu too stable.", "r²SCAN puts Cu's and Ag's filled d levels too high, so such a compound's gap is typically 1 to 2 eV too narrow, and can close."], "values": {"electron_mass_mₑ": 0.3, "electron_masses_by_direction_mₑ": {"in the ab plane": 0.29, "along c": 0.3}, "electron_density_of_states_mass_mₑ": 0.29, "effective_density_of_conduction_states_at_300_K_per_cm3": 3.9e+18, "conduction_bottom_at": "Γ", "distance_to_the_next_conduction_band_eV": 1.52, "hole_mass_mₑ": 2.4, "hole_masses_by_direction_mₑ": {"in the ab plane": 2.0, "along c": 3.5}, "hole_density_of_states_mass_mₑ": 3.6, "effective_density_of_valence_states_at_300_K_per_cm3": 1.7e+20, "valence_top_at": "Γ", "distance_to_the_next_valence_band_eV": 0.0}, "structure": {"cell": {"a": 5.667, "c": 10.38}, "sites": [["Cu", "4d", 0, 0.5, 0.25], ["Be", "2a", 0, 0, 0], ["Br", "8i", 0.2298, 0.2298, 0.1157]], "relaxed_in": "r²SCAN", "starting_structure": "a calculated one, made by putting other elements into a structure from the Materials Project or the Crystallography Open Database and relaxing it with the learned potential PET-OMat"}, "ground_state": {"method": "r²SCAN", "program": "dft", "energy_above_hull_meV_per_atom": 28, "magnetic_order": "none"}, "notes_on_the_results": {"notes": ["Two bands meet at the valence top, to within 5 meV."]}, "run_times": {"this_property": ["r²SCAN single point with band energies, 4 runs (7 atoms, 75 k-points): from 6 s (bands at 46 k-points) to 32 s (bands at 198 k-points) on 4 vCPUs, summing to 58 s.", "r²SCAN single point with band energies, 2 runs (7 atoms, 75 k-points, bands at 320 k-points): 5 to 23 s each on 16 vCPUs.", "BoltzTraP2, band interpolation and Boltzmann transport (7 atoms, 5 bands, 391 irreducible k-points): 25 s on 4 vCPUs (Intel Xeon).", "Together these used 13 vCPU-minutes."]}}